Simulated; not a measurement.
{"formula": "Au4Ga2Sn", "space_group": "Cmmm", "property": "optical response and colour of a metal", "method": {"name": "r²SCAN", "program": "dft", "known_error": "In our tests on 21 metals, its reflectance near 633 nm missed the measured one by 4 percentage points in the median, but by 19 to 28 in copper, TiN and AuAl₂, and in an earlier test by 38 in VN."}, "notes": ["The spectrum is that of independent particles, without local fields or spin–orbit coupling. The free electrons' damping isn't calculated, but taken as 0.1 eV. The transitions between bands are smeared by 0.1 eV, and their lifetimes, which would smooth peaks and dips, are left out.", "A reflectance is a flat surface's at normal incidence, and the colour is that of its mirror reflection in daylight. They and ε are means over polarisations. The film is free-standing and has that mean ε, and the sunlight is AM1.5G. The sphere is far smaller than the wavelength, and a value for a range is a mean over photon energy.", "r²SCAN puts the filled d bands of Au too high, so any transitions from them begin too low, in a true metal by some tenths of an eV.", "The lowest plasmon is taken as the first energy at which ε₁ rises through zero with an ε₂ under 2, or under 5 if that zero is sharp. The strongest peak of energy loss can lie far higher. Over 8 eV ε₁ often grazes zero, so the plasmon can be many eV wide, and another zero could have counted. Its energy hasn't been tested against measurement."], "values": {"unscreened_plasma_energy_of_free_electrons_eV": 6.8, "least_unscreened_plasma_energy_over_polarisations_eV": 6.63, "polarisation_of_plasmon_and_onset": "none, as they are those of the mean ε", "lowest_plasmon_eV": 10.99, "interband_onset_eV": null, "reflectance_percent": {"450 nm": 73, "550 nm": 74, "633 nm": 79, "650 nm": 79}, "permittivity_at_633_nm": {"ε1": -23, "ε2": 18}, "interband_ε2": {"0.5 eV": 108, "0.75 eV": 93, "1 eV": 67, "1.25 eV": 45, "1.5 eV": 32, "2 eV": 17, "3 eV": 8.6, "5 eV": 4.9}, "plasmonic_quality_−ε1/ε2_at_633_nm": 1.3, "colour_CIELAB": {"L*": 89, "a*": 2, "b*": 2, "C*": 2}, "sunlight_absorbed_by_an_opaque_piece_percent": 21, "daylight_through_a_10_nm_film_percent": 20, "width_of_hyperbolic_range_eV": 0.0, "absorption_of_a_small_sphere_in_water_um2_per_um3": {"400 to 700 nm": 12, "700 to 1350 nm": 2.0}, "mean_interband_ε2_from_800_to_2500_nm": 67}, "structure": {"cell": {"a": 7.6, "b": 10.097, "c": 3.562}, "sites": [["Au", "4g", 0.1949, 0, 0], ["Au", "4j", 0, 0.1951, 0.5], ["Ga", "4e", 0.25, 0.25, 0], ["Sn", "2c", 0.5, 0, 0.5]], "relaxed_in": "r²SCAN", "starting_structure": "a calculated one from the Alexandria database"}, "ground_state": {"method": "r²SCAN", "program": "dft", "energy_above_hull_meV_per_atom": 67, "magnetic_order": "none"}, "notes_on_the_results": {"notes": ["The free electrons' plasma energy is 6.80 eV (6.8 along a, 6.6 along b and 7.0 along c). With the transitions between bands, the lowest plasmon lies at 10.99 eV, where the mean ε₁ rises through zero and ε₂, with the free electrons' part, is 1.3.", "The mean ε₂ of the transitions between bands is already over 1 at 0.3 eV, the lowest energy that is looked at, so no onset is given. A clear window, in which it stays under 1 just above the plasmon, is looked for only where the plasmon lies under 5 eV.", "At 633 nm, depending on the polarisation, it reflects 82% along a, 78% along b and 77% along c, a contrast of 5 points.", "The absorption of a small sphere of it in water has no strong, clear peak between 0.5 and 5 eV, but rises to 109 μm² per μm³ by 5 eV. The sphere's plasmon needs ε₁ near −3.5 and a small ε₂."]}, "run_times": {"this_property": ["r²SCAN single point with independent-particle optics (7 atoms, 432 k-points, 216-point k-mesh for the optics, 100 bands, k·p interpolation between the k-points): 63 s on 4 vCPUs (Intel Xeon)."]}}